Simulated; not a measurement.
{"formula": "Na2Sb4O7", "space_group": "C2/c", "property": "point defect", "of": {"defect": "V on Sb's site", "site": ["Sb", "8f", 0.214, 0.4318, 0.2758]}, "method": {"name": "r²SCAN supercell at one k-point, searched from several starting structures in PBEsol, relaxed in VASP, given its energies by single points in our DFT code, corrected for its size, and set against HSE06's band edges", "program": "VASP 6.6.1 for the supercells' structures, with our DFT code for their energies, our DFT code for the band edges and the permittivity, and pydefect 0.10.1 for the correction", "known_error": "Twenty-nine levels of Ti to Cu, nearly all in tetrahedral semiconductors, were 0.2 eV from measured ones on average, but both in gaps of over 3.5 eV were 0.8 too high; formation energies were 0.5 eV off for Schottky and Frenkel pairs, nearly all in halides, and a like calculation of neutral oxygen vacancies was 0.8 eV off. All those tests but the oxygen vacancies' had VASP's energies for the supercells, and not our DFT code's. The cells weren't relaxed again in our DFT code, which would usually change the energies only slightly. A capture's relaxation and emission peak are more sensitive to that."}, "notes": ["Where V has a partly filled d or f shell, its levels are less sure, since r²SCAN misplaces such a shell.", "The remaining notes are on the crystal's structure and ground state.", "The gap in r²SCAN is typically 20 to 30% too narrow, by our tests."], "caution": "Some of these results are doubtful; see the notes after them.", "structure": {"cell": {"a": 11.259, "b": 16.712, "c": 5.688, "beta": 117}, "sites": [["Na", "8f", 0.0801, 0.0931, 0.0731], ["Sb", "8f", 0.1421, 0.2453, 0.682], ["Sb", "8f", 0.214, 0.4318, 0.2758], ["O", "4e", 0, 0.8044, 0.25], ["O", "8f", 0.1357, 0.1357, 0.4932], ["O", "8f", 0.2067, 0.3158, 0.0422], ["O", "8f", 0.1935, 0.0131, 0.8996]], "relaxed_in": "r²SCAN", "starting_structure": "a measured one from the Crystallography Open Database"}, "values": {"host_band_gap_eV": 4.04, "stable_charges": [2, 1, 0, -1], "transition_levels": [{"charges": "+2/+1", "above_valence_band_eV": null, "below_conduction_band_eV": null}, {"charges": "+1/0", "above_valence_band_eV": 2.47, "below_conduction_band_eV": 1.57}, {"charges": "0/-1", "above_valence_band_eV": 3.29, "below_conduction_band_eV": 0.74}], "formation_energy_with_fermi_level_at_valence_band_top_eV": {"+2": null, "+1": -0.36, "0": 2.11, "-1": 5.4}, "formation_energy_with_fermi_level_in_mid_gap_eV": 1.62, "growth_for_these_energies": {"favours_the_defect": "most", "chemical_potentials_from_elements_at_0_K_eV": {"V": -3.52, "Sb": 0.0}, "in_equilibrium_with": ["elemental Sb", "solid NaSb₅O₈ from the Materials Project", "solid Na₄V₂O₇ from the Materials Project"]}, "unpaired_electrons": {"+2": 0, "+1": 1, "0": 2, "-1": 3}}, "ground_state": {"method": "r²SCAN", "program": "our DFT code", "energy_above_hull_meV_per_atom": 0, "magnetic_order": "none"}, "notes_on_the_results": {"notes": ["Charges from +2 to −2 were calculated, in a supercell of 52 atoms whose images lie 10.2 Å apart. There, at one mean-value k-point, away from Γ, VASP relaxed 26 defect structures with PBEsol, and then, with r²SCAN, the best at each charge that the defect held. A relaxation stops, often at its first step in the second functional, once it is predicted to gain under 4 meV more in the first or 8 meV in the second, and that gain is counted. One that runs out of steps may have up to 50 meV left. The size correction (after Kumagai and Oba) uses a static permittivity of 9 to 22 by axis. Of two sites it is on the one that is lowest at a charge of +2, by 0.59 eV in PBEsol. Its other charges were started only there, and on another site its levels may differ.", "Aligned by the mean electrostatic potential, HSE06's valence-band top lies 0.45 eV below r²SCAN's, and its conduction-band bottom 0.24 eV above r²SCAN's, whose gap is 3.35 eV with the supercell's settings. These values leave out spin–orbit coupling, which hardly changes the ground state's gap. Unless it is said below, a deep level stays put while those edges move, so its depth changes by that edge's shift.", "The formation energies and levels are from single points in our DFT code with r²SCAN, at the same k-point, on the structures that VASP relaxed: the perfect cell's and the defect's at charges of +2, +1, 0 and −1. The elements' energies are our DFT code's too, as the chemical potentials are. The structures, the spins, the orbitals that decide which states count and the relaxation that follows a capture are VASP's. So are r²SCAN's own gap and band edges above, and the energy by which the perfect crystal traps a carrier, which therefore compares only roughly with the energies here. Any other structure's energy is VASP's, plus the two codes' difference at the nearest of those charges.", "At a charge of +2, it has 4 O at 1.68 to 1.81 Å, where Sb had 4 O at 1.96 to 2.33 Å, and lies 0.6 Å off the site, and one O atom has moved 1.1 Å off its site. At a charge of +1, with one unpaired electron and 89% of the atoms' spin on one V, it has 4 O at 1.72 to 1.94 Å, where Sb had 4 O at 1.96 to 2.33 Å, and lies 0.5 Å off the site, and one O atom has moved 0.9 Å towards the defect's site. At a charge of 0, with two unpaired electrons and 93% of the atoms' spin on one V, it has 4 O at 1.79 to 2.03 Å, where Sb had 4 O at 1.96 to 2.33 Å, and lies 0.5 Å off the site. At a charge of −1, with three unpaired electrons and 95% of the atoms' spin on one V, it has 4 O at 1.92 to 2.20 Å, where Sb had 4 O at 1.96 to 2.33 Å, and lies 0.4 Å off the site.", "O₂ is taken as no richer than at 1000 K and 1 bar, and all else is at 0 K. With the Fermi level near enough to the valence-band top its energy is below zero, so it would form until it had pushed the Fermi level back.", "Only the nearest neighbours are listed, so longer bonds may be left out. HSE06 often makes so wide a gap too narrow, by a few tenths of an eV or, in the widest, by over 2 eV, so levels may lie further from one edge or both than is given, and one just inside the true gap may be missed. The edges' error also passes into the formation energies of charged states, and of those with a shallow or localised carrier.", "At one or more charges, the potentials at the distant atoms, on which the correction for the supercell's size is aligned, disagree among themselves. So that correction is unusually uncertain there, and the values that it's likeliest to spoil aren't given."]}, "run_times": {"this_property": ["Our DFT code, r²SCAN single point (26 atoms, 24 k-points): 17 s on 4 vCPUs (Intel Xeon).", "Our DFT code, HSE06 single point with band energies (26 atoms, 18 k-points, bands at 3 k-points): 2.5 min on 16 vCPUs (Intel Xeon).", "Our DFT code, r²SCAN single point with band energies (26 atoms, 45 k-points, bands at 4 k-points): 13 s on 16 vCPUs (Intel Xeon).", "Our DFT code, r²SCAN DFPT Γ-point phonons, permittivity and Born charges with their ground state (26 atoms, 24 k-points, further k-points of its own for the field's response): 2.4 min on 16 vCPUs (Intel Xeon).", "pydefect, finite-size charge corrections, 27 runs: 1 to 4 s each on 4 vCPUs (AMD EPYC), summing to 57 s.", "Our DFT code, r²SCAN single point, 5 runs (52 atoms, 1 k-point): from 23 s to 57 s (spin-polarised, charged cell) on 4 vCPUs (Intel Xeon), summing to 3.3 min.", "Its runs, timed or not, include those on the perfect crystal, and any on an element, but not those behind its hull of competing phases."]}}